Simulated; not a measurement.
{"formula": "Cu3MgCr4O12", "space_group": "Im-3", "property": "altermagnetism and spin splitting", "method": {"name": "r²SCAN+U (U = 3 eV on Cu and 1 eV on Cr)", "program": "dft", "known_error": "Its classing of a given order agreed with a second analysis for all 137 antiferromagnets in our tests, so it is as sure as the calculated order and structure."}, "notes": ["In the calculated order, spins are opposed in all of the Cr–Cr pairs at 3.60 Å and in none at 5.09 Å. The real crystal's pattern can be another.", "The remaining notes are on the crystal's structure and ground state.", "r²SCAN+U can choose the wrong magnetic order, or give one to a crystal that really has none."], "caution": "The crystal's structure or ground state is in some doubt; see the notes after the results.", "structure": {"cell": {"a": 7.202}, "sites": [["Cu", "6b", 0, 0.5, 0.5], ["Mg", "2a", 0, 0, 0], ["Cr", "8c", 0.25, 0.25, 0.25], ["O", "24g", 0, 0.1727, 0.3059]], "relaxed_in": "r²SCAN+U (U = 3 eV on Cu and 1 eV on Cr)", "starting_structure": "a calculated one from the Alexandria database"}, "values": {"is_altermagnet": false, "largest_spin_moment_within_a_sphere_μB": 2.06, "best_other_order_less_best_altermagnet_meV_per_magnetic_atom": -11}, "ground_state": {"method": "r²SCAN+U", "program": "dft", "energy_above_hull_meV_per_atom": 109, "magnetic_order": "antiferromagnetic"}, "notes_on_the_results": {"notes": ["It isn't an altermagnet, since a translation takes one spin's atoms to the other's, which makes the two spins' bands the same at every k-point. Of the orders that were searched, the best altermagnet lies 11 meV per Cr higher. That compares the best order of each sort on the structure and k-points of the search's rougher runs, and so leaves out what each gains by relaxing.", "The remaining notes are on the crystal's structure and ground state.", "The ground state's Fermi level lies about 0.2 eV below a gap of about 0.5 eV, with 2 holes between them for every 40 atoms.", "The crystal comes out as a metal with its U, which suits insulators: a U favours moments, and an order of charges or orbitals that would open a gap can be missed."]}}